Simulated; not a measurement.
{"formula": "InAl3As4", "space_group": "P-43m", "property": "point defect", "of": {"defect": "V on In's site"}, "method": {"name": "HSE06 supercell at one k-point, with the atoms relaxed from where r²SCAN left them after a search in PBEsol, and corrected for its size", "program": "VASP 6.6.1, with our DFT code for the band gap and the permittivities, and pydefect 0.10.1 for the correction", "known_error": "Twelve levels of V to Ni in five semiconductors, none an oxide or halide, lay 0.2 eV too near the valence band on average and up to 0.75; those tests had no relaxation in the hybrid."}, "notes": ["Where V has a partly filled d or f shell, its levels are less sure, since its starting structures and spins are r²SCAN's, and a hybrid too can misplace such a shell.", "Only the nearest neighbours are listed, so longer bonds may be left out.", "The remaining notes are on the crystal's structure and ground state.", "The gap in r²SCAN is typically 20 to 30% too narrow, by our tests."], "caution": "Some of these results are doubtful; see the notes after them.", "values": {"host_band_gap_eV": 2.18, "stable_charges": [0, -1], "transition_levels": [{"charges": "0/-1", "above_valence_band_eV": 1.56, "below_conduction_band_eV": 0.62}], "capture_of_a_carrier": {"charge_before": -1, "captures": "hole", "zero_phonon_line_eV": 1.56, "relaxation_energy_eV": 0.18, "mean_phonon_energy_meV": 31, "huang_rhys_factor": 5.7, "classical_barrier_to_nonradiative_capture_eV": 2.63, "emission_peak_if_radiative_eV": 1.38, "emission_width_at_300_K_eV": 0.24}}, "structure": {"cell": {"a": 5.78}, "sites": [["In", "1a", 0, 0, 0], ["Al", "3c", 0, 0.5, 0.5], ["As", "4e", 0.2606, 0.2606, 0.2606]], "relaxed_in": "r²SCAN", "starting_structure": "an ordered model of a disordered alloy, made by putting other elements into a structure from the Materials Project or the Crystallography Open Database and relaxing it with the learned potential PET-OMat"}, "ground_state": {"method": "r²SCAN", "program": "our DFT code", "energy_above_hull_meV_per_atom": 11, "magnetic_order": "none"}, "notes_on_the_results": {"notes": ["Charges from +2 to −4 were calculated, in a supercell of 48 atoms whose images lie 10.0 Å apart. There, at one mean-value k-point, away from Γ, VASP relaxed 33 defect structures with PBEsol, and then, with r²SCAN, the best at each charge that the defect held. A relaxation stops, often at its first step in the second functional, once it is predicted to gain under 4 meV more in the first or 8 meV in the second, and that gain is counted. One that runs out of steps may have up to 50 meV left. The size correction (after Kumagai and Oba) uses a static permittivity of 11.2.", "VASP then relaxed the perfect cell and seven of the defect's structures in HSE06, on the same lattice. The perfect cell's atoms hardly moved. The valence-band top is the perfect cell's highest level, moved by r²SCAN's step from its k-point to the true top, and the gap of 2.2 eV is HSE06's by our DFT code.", "With r²SCAN, VASP also ran the states that are stable or nearly so in a larger supercell, of 96 atoms whose images lie 14.2 Å apart, but at a charge of +1, a carrier that was held in the first cell didn't stay localised there. So they all keep the first cell's energies, of which that state's is less sure than usual.", "As the Fermi level rises through the gap, the defect's charge goes from 0 to −1. (0/−1) lies 1.56 eV above the valence-band top and 0.62 eV below the conduction-band bottom. No positive state was found to be stable in the gap (though the crossing (+1/0) lies only 0.28 eV inside the valence band).", "Counting from the valence-band top, the study from r²SCAN's energies, in the same gap, has (+1/0) at 0.02 eV; (0/−1) at 1.69 eV.", "At a charge of 0, with two unpaired electrons and 90% of the atoms' spin on one V, it has 4 As at 2.49 Å, where In had 4 As at 2.61 Å. At a charge of −1, with three unpaired electrons and 93% of the atoms' spin on one V, it has 4 As at 2.54 Å, where In had 4 As at 2.61 Å.", "In HSE06 some of the charge is in a band at a charge of −4, so that state is left out.", "The defect's own relaxation in HSE06 gained 0.01 eV at +2, 0.00 eV at +1, 0.00 eV at 0, 0.01 eV at −1, 0.01 eV at −2 and 0.01 eV at −3.", "At a charge of −1 the defect can capture a hole from the valence-band top, which frees 1.56 eV. The atoms then move, by 1.9 amu^½ Å in mass-weighted distance, and give 0.18 eV to phonons, so the emission peaks at 1.38 eV. Of that relaxation, 0.04 eV is the correction for the cell's size, mostly for the ions' polarisation beyond it. The motion and its forces are only those within the cell. By the forces that set off that motion, the phonons' mean energy is 31 meV, and so the Huang–Rhys factor is 5.7. That makes the band 0.18 eV wide at half its height in the cold, and 0.24 eV at 300 K. The two states' parabolas cross 2.6 eV up, which is the classical barrier to capture without light. Any error in HSE06's gap passes into these energies. Stiff modes rule the phonons' mean energy, so the Huang–Rhys factor is a lower bound. This isn't the light of a transition within V's own d or f shells, which wasn't calculated. In our one test, HSE06 put the emission of C in GaN 0.6 eV too low."]}, "run_times": {"this_property": ["Our DFT code, r²SCAN single point (8 atoms, 54 k-points): 5 s on 4 vCPUs (AMD EPYC).", "Our DFT code, HSE06 single point (8 atoms, 54 k-points): 14 s on 16 vCPUs (AMD EPYC).", "Our DFT code, r²SCAN single point with band energies (8 atoms, 5×5×5 k-mesh, bands at 4 k-points): 5 s on 4 vCPUs (AMD EPYC).", "Our DFT code, r²SCAN DFPT Γ-point phonons, permittivity and Born charges with their ground state (8 atoms, 5×5×5 k-mesh, further k-points of its own for the field's response): 29 s on 16 vCPUs (AMD EPYC).", "pydefect, finite-size charge corrections, 42 runs: 2 to 3 s each on 4 vCPUs (AMD EPYC), summing to 85 s.", "Its runs, timed or not, include those on the perfect crystal, and the semilocal search for the defect's structures."]}}